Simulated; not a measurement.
{"material": "Ni₂In₃ on Ge(111)", "family": "metallic compounds on silicon and germanium", "design": {"semiconductor": "Ge", "face": "(111)", "contact": "Ni2In3"}, "name": "Ni₂In₃ on Ge(111)", "semiconductor": "Ge", "semiconductor_face": "(111)", "contact": "Ni2In3", "contact_structure": "relaxed from COD 1538148", "contact_space_group": "P-3m1", "spin": "none, so any magnetic order is left out", "terminating_element": null, "segregated_element": null, "method": "Periodic cells of alternating semiconductor and contact, each with two interfaces and its own orientation of the contact, which takes the strain. The learned potential PET-MAD chose each cell's endings and arrangement. Our DFT code then relaxed all but the semiconductor's middle in r²SCAN (PAW, 480 eV). A barrier joins r²SCAN's Fermi level to the bulk's HSE06 band edges through the electrostatic potential in that middle, with spin–orbit coupling in the valence edge. It and the interface energy are means of the cell's two interfaces. The interface energy is against the bulk semiconductor and the strained contact, whose strain energy is the learned potential's, at the chemical potentials given, which are in the middle of any range that is left free, and against the pure element for any added atoms. That with no reservoir has each cell at the potentials that favour it least, of those that the two crystals allow. A relaxation has settled once its forces are under 0.12 eV/Å and the next step promises under 0.03 eV, or once they are under 0.35 eV/Å and two steps have gained under 0.03 eV.", "check_against_measurements": {"summary": "This method failed its comparison with measurements on such contacts. Against published barriers of 12 compound contacts on Si and Ge, half of them sputtered nitrides and most with one reading, it was 0.30 eV off (root mean square). The difference between two contacts was 0.36 eV off, which is worse than the 0.26 eV of predicting none, and had the right sign in only 7 of 18 pairs that differ by 0.2 eV or more. Three of the nitrides, including the worst miss, had an amorphous layer at the interface, which the calculation lacks, but it fails without them too. SiGe and interface energies are unchecked. So these values are this method's, and aren't known to be a real contact's.", "properties": {}}, "known_limit": "In the comparison with measurements, six of the seven contacts on Ge whose electron barriers were calculated under 0.35 eV measure 0.49 to 0.60 eV. So a low calculated electron barrier on Ge, or a high one for holes, is probably not a real contact's.", "notes": ["every interface is clean and at 0 K; the search lets the outer 3 to 4 Å of each crystal mix, which for a reactive metal can take up most or all of the contact, as that may be only 11 Å thick", "the search is short and can miss the lowest arrangement, and the barriers have no image lowering or band bending", "the k-mesh is shifted to leave out the zone's centre, so states at a band's very edge aren't sampled; a negative barrier means that the Fermi level lies in the band, and its size is rough", "VASP supplied the band edges' small steps from the k-mesh to the true extrema, and the spin–orbit shift"], "caution": "Some of these results are doubtful; see the notes after them.", "electron_barrier_eV": 0.71, "hole_barrier_eV": -0.05, "hse06_band_gap_eV": 0.65, "interface_energy_J_per_m2": 0.77, "interface_energy_with_no_reservoir_J_per_m2": 0.86, "values_are": "means over the cells", "cells_without_a_result": 0, "barrier_standard_error_eV": 0.07, "barrier_standard_error_is": "from the 0.14 eV by which such a contact's cells usually scatter", "chemical_potentials_against_the_elements_eV": {"Ge": 0.0, "Ni": -0.28, "In": -0.19}, "cells": [{"contact_face": "(10-10)", "contact_strains_percent": [4.8, 0.5], "area_angstrom2": 97.6, "formula": "Ge109In41Ni26", "electron_barrier_eV": 0.68, "hole_barrier_eV": -0.03, "interface_energy_J_per_m2": 0.81, "k_mesh": [4, 4, 1], "largest_force_eV_per_angstrom": 0.044, "relaxation_settled": true, "thickest_mixed_layer_angstrom": 0.0, "contact_atoms": 67, "contact_atoms_over_3.6_angstrom_from_the_semiconductors": 44, "structure_from_the_learned_potential": {"lattice_angstrom": [[-2.007, 10.427, 0.0], [-8.027, -6.951, 0.0], [-2.753, -8.115, 38.755]], "species": ["In", "In", "In", "In", "In", "Ni", "In", "In", "Ni", "In", "Ni", "Ni", "In", "In", "In", "Ni", "Ni", "In", "Ni", "Ni", "Ge", "Ge", "Ge", "Ge", "Ge", "Ge", "Ge", "Ge", "Ge", "Ge", "Ge", "Ge", "Ge", "Ge", "Ge", "Ge", "Ge", "Ge", "Ge", "Ge", "Ge", "Ge", "Ge", "Ge", "Ge", "Ge", "Ge", "Ge", "Ge", "Ge", "Ge", "Ge", "Ge", "Ge", "Ge", "Ge", "Ge", "Ge", "Ge", "Ge", "Ge", "Ge", "Ge", "Ge", "Ge", "Ge", "Ge", "Ge", "Ge", "Ge", "Ge", "Ge", "Ge", "Ge", "Ge", "Ge", "Ge", "Ge", "Ge", "Ge", "Ge", "Ge", "Ge", "Ge", "Ge", "Ge", "Ge", "Ge", "Ge", "Ge", "Ge", "Ge", "Ge", "Ge", "Ge", "Ge", "Ge", "Ge", "Ge", "Ge", "Ge", "Ge", "Ge", "Ge", "Ge", "Ge", "Ge", "Ge", "Ge", "Ge", "Ge", "Ge", "Ge", "Ge", "Ge", "Ge", "Ge", "Ge", "Ge", "Ge", "Ge", "Ge", "Ge", "Ge", "Ge", "Ge", "Ge", "Ge", "Ge", "In", "In", "In", "In", "In", "Ni", "Ni", "In", "In", "In", "In", "Ni", "Ni", "Ni", "Ni", "In", "In", "In", "In", "In", "In", "In", "In", "Ni", "Ni", "Ni", "Ni", "In", "In", "In", "In", "Ni", "Ni", "Ni", "Ni", "In", "In", "In", "In", "In", "In", "In", "In", "Ni", "Ni", "Ni", "Ni"], "cartesian_positions_angstrom": [[-2.484, 3.209, -15.771], [-7.493, 4.875, -15.776], [-9.144, 0.587, -15.743], [-4.172, -1.136, -15.727], [-5.014, 6.479, -14.6], [-4.052, 1.342, -14.588], [-1.637, 0.287, -14.54], [-6.612, 1.989, -14.517], [-9.057, 2.997, -14.506], [-7.946, -2.005, -14.467], [-2.458, 5.56, -14.456], [-5.453, -3.093, -14.425], [-7.501, -4.851, -13.606], [-4.469, 3.814, -13.447], [-2.891, 8.144, -13.293], [-7.201, 4.379, -13.118], [-1.843, 3.332, -13.113], [-5.529, -0.545, -13.08], [-8.404, 0.462, -13.103], [-3.416, -2.295, -12.554], [-3.197, 1.506, -12.422], [-8.604, 2.715, -12.172], [-5.1, -3.829, -12.171], [-1.987, 5.555, -12.095], [-5.829, 4.494, -11.177], [-7.718, -0.626, -11.119], [-4.273, 6.564, -11.107], [-3.006, -0.54, -11.048], [-1.005, 2.716, -11.013], [-0.532, 0.203, -10.826], [-6.875, -3.005, -10.739], [-6.013, 3.571, -8.8], [-3.916, -0.03, -8.724], [-7.992, -0.02, -8.704], [-1.957, 3.412, -8.709], [-4.014, 6.935, -8.658], [-0.011, 0.008, -8.485], [-6.079, -3.404, -8.478], [-5.977, 1.19, -7.918], [-3.989, 4.612, -7.834], [-1.986, 8.085, -7.827], [-8.007, 4.655, -7.797], [-3.993, -2.299, -7.785], [-8.094, -2.284, -7.716], [-2.013, 1.163, -7.72], [-8.027, -2.317, -5.325], [-2.007, 8.11, -5.325], [-6.02, 1.158, -5.325], [-8.027, 4.634, -5.325], [-2.007, 1.158, -5.325], [-4.013, 4.634, -5.325], [-4.013, -2.317, -5.325], [-6.02, -1.158, -4.506], [-8.027, 2.317, -4.506], [-4.013, 2.317, -4.506], [-6.02, 5.793, -4.506], [-8.027, -4.634, -4.506], [-2.007, 5.793, -4.506], [-2.007, -1.158, -4.506], [-6.02, -1.158, -2.048], [-8.027, 2.317, -2.048], [-4.013, 2.317, -2.048], [-6.02, 5.793, -2.048], [-8.027, -4.634, -2.048], [-2.007, 5.793, -2.048], [-2.007, -1.158, -2.048], [-4.013, 0.0, -1.229], [-6.02, 3.476, -1.229], [-2.007, 3.476, -1.229], [-4.013, 6.951, -1.229], [-6.02, -3.476, -1.229], [-8.027, 0.0, -1.229], [-2.007, 10.427, -1.229], [-4.013, 0.0, 1.229], [-6.02, 3.476, 1.229], [-2.007, 3.476, 1.229], [-4.013, 6.951, 1.229], [-6.02, -3.476, 1.229], [-8.027, 0.0, 1.229], [0.0, 0.0, 1.229], [-2.007, 1.158, 2.048], [-4.013, 4.634, 2.048], [-8.027, -2.317, 2.048], [-2.007, 8.11, 2.048], [-4.013, -2.317, 2.048], [-6.02, 1.158, 2.048], [-8.027, 4.634, 2.048], [-2.007, 1.158, 4.506], [-4.013, 4.634, 4.506], [-8.027, -2.317, 4.506], [-2.007, 8.11, 4.506], [-4.013, -2.317, 4.506], [-6.02, 1.158, 4.506], [-8.027, 4.634, 4.506], [-8.027, -4.634, 5.325], [-2.007, 5.793, 5.325], [-6.02, -1.158, 5.325], [-8.027, 2.317, 5.325], [-2.007, -1.158, 5.325], [-4.013, 2.317, 5.325], [-6.02, 5.793, 5.325], [-2.037, -1.158, 7.759], [-6.034, 5.776, 7.761], [-8.039, -4.618, 7.773], [-8.03, 2.306, 7.795], [-6.032, -1.149, 7.799], [-1.984, 5.786, 7.805], [-4.011, 2.317, 7.825], [-4.026, 6.941, 8.526], [-0.027, 0.005, 8.528], [-6.02, -3.482, 8.584], [-6.038, 3.481, 8.645], [-4.024, -0.015, 8.658], [-1.992, 3.478, 8.698], [-8.02, 0.008, 8.719], [-4.049, 6.934, 10.947], [-0.076, 0.023, 10.95], [-6.002, -3.515, 11.034], [-6.062, 3.5, 11.129], [-4.012, -0.085, 11.131], [-1.962, 3.443, 11.207], [-7.996, 0.02, 11.253], [-2.089, 8.145, 11.818], [-3.995, 4.659, 11.905], [-8.159, 4.611, 11.955], [-5.932, 1.202, 12.025], [-7.918, -2.334, 12.054], [-4.006, -2.437, 12.08], [-2.042, 1.111, 12.093], [-3.503, 8.86, 14.03], [-4.657, 2.04, 14.256], [-6.379, -2.379, 14.311], [-7.572, -5.943, 14.354], [-3.981, 5.638, 14.408], [-3.818, -2.874, 14.414], [-2.139, 1.133, 14.44], [-2.003, 3.578, 15.408], [-6.986, 5.418, 15.458], [-3.836, -0.589, 15.565], [-8.986, 1.181, 15.564], [-2.315, 5.996, 16.604], [-3.728, 1.768, 16.69], [-5.294, -2.486, 16.695], [-8.68, 3.621, 16.722], [-6.273, 2.67, 16.735], [-7.808, -1.564, 16.809], [-4.752, 7.129, 16.924], [-1.23, 0.918, 16.944], [-4.052, 4.326, 17.924], [-5.571, 0.03, 18.03], [-2.552, 8.724, 18.077], [-7.025, -4.296, 17.916], [-6.581, 5.23, 18.077], [-8.082, 0.919, 18.031], [-3.087, -0.824, 18.148], [-1.565, 3.519, 18.04], [-3.069, 1.611, 19.26], [-4.578, -2.756, 19.256], [-1.558, 5.938, 19.226], [-8.02, 3.311, 19.264], [-2.992, 4.019, 20.466], [-4.517, -0.331, 20.485], [-9.523, 1.386, 20.47], [-6.006, -4.688, 20.463], [-5.518, 4.892, 20.514], [-7.061, 0.53, 20.578], [-2.036, -1.204, 20.605], [-8.535, -3.793, 20.482], [-4.837, 2.225, 21.693], [-6.309, -2.162, 21.675], [-3.322, 6.512, 21.723], [-7.85, -6.439, 21.658], [-7.411, 3.069, 21.821], [-8.873, -1.248, 21.783], [-3.826, -2.983, 21.795], [-2.386, 1.326, 21.786]]}, "structure_relaxed_in_r2scan": {"lattice_angstrom": [[-2.007, 10.427, 0.0], [-8.027, -6.951, 0.0], [-2.77, -8.129, 38.723]], "species": ["In", "In", "In", "In", "In", "Ni", "In", "In", "Ni", "In", "Ni", "Ni", "In", "In", "In", "Ni", "Ni", "In", "Ni", "Ni", "Ge", "Ge", "Ge", "Ge", "Ge", "Ge", "Ge", "Ge", "Ge", "Ge", "Ge", "Ge", "Ge", "Ge", "Ge", "Ge", "Ge", "Ge", "Ge", "Ge", "Ge", "Ge", "Ge", "Ge", "Ge", "Ge", "Ge", "Ge", "Ge", "Ge", "Ge", "Ge", "Ge", "Ge", "Ge", "Ge", "Ge", "Ge", "Ge", "Ge", "Ge", "Ge", "Ge", "Ge", "Ge", "Ge", "Ge", "Ge", "Ge", "Ge", "Ge", "Ge", "Ge", "Ge", "Ge", "Ge", "Ge", "Ge", "Ge", "Ge", "Ge", "Ge", "Ge", "Ge", "Ge", "Ge", "Ge", "Ge", "Ge", "Ge", "Ge", "Ge", "Ge", "Ge", "Ge", "Ge", "Ge", "Ge", "Ge", "Ge", "Ge", "Ge", "Ge", "Ge", "Ge", "Ge", "Ge", "Ge", "Ge", "Ge", "Ge", "Ge", "Ge", "Ge", "Ge", "Ge", "Ge", "Ge", "Ge", "Ge", "Ge", "Ge", "Ge", "Ge", "Ge", "Ge", "Ge", "Ge", "Ge", "In", "In", "In", "In", "In", "Ni", "Ni", "In", "In", "In", "In", "Ni", "Ni", "Ni", "Ni", "In", "In", "In", "In", "In", "In", "In", "In", "Ni", "Ni", "Ni", "Ni", "In", "In", "In", "In", "Ni", "Ni", "Ni", "Ni", "In", "In", "In", "In", "In", "In", "In", "In", "Ni", "Ni", "Ni", "Ni"], "cartesian_positions_angstrom": [[-2.498, 3.206, -15.764], [-7.445, 4.889, -15.751], [-9.151, 0.597, -15.711], [-4.176, -1.107, -15.71], [-5.016, 6.542, -14.596], [-4.044, 1.339, -14.563], [-1.633, 0.31, -14.524], [-6.619, 1.982, -14.497], [-9.048, 3.035, -14.532], [-7.971, -1.994, -14.442], [-2.494, 5.54, -14.479], [-5.471, -3.041, -14.438], [-7.502, -4.834, -13.574], [-4.487, 3.858, -13.462], [-2.911, 8.171, -13.242], [-7.186, 4.355, -13.131], [-1.877, 3.306, -13.131], [-5.519, -0.565, -13.038], [-8.431, 0.472, -13.107], [-3.416, -2.3, -12.518], [-3.278, 1.558, -12.366], [-8.633, 2.732, -12.171], [-5.095, -3.843, -12.181], [-2.004, 5.569, -12.099], [-5.84, 4.481, -11.141], [-7.736, -0.66, -11.11], [-4.28, 6.55, -11.085], [-3.026, -0.511, -11.02], [-1.029, 2.742, -10.981], [-0.543, 0.215, -10.818], [-6.868, -3.012, -10.754], [-6.015, 3.547, -8.766], [-3.915, -0.037, -8.695], [-7.987, -0.023, -8.692], [-1.95, 3.41, -8.668], [-4.018, 6.926, -8.638], [-0.008, -0.005, -8.471], [-6.075, -3.418, -8.479], [-5.971, 1.169, -7.917], [-3.986, 4.601, -7.836], [-1.985, 8.073, -7.828], [-8.007, 4.648, -7.799], [-3.996, -2.313, -7.78], [-8.076, -2.29, -7.714], [-2.005, 1.15, -7.716], [-8.027, -2.317, -5.325], [-2.007, 8.11, -5.325], [-6.02, 1.158, -5.325], [-8.027, 4.634, -5.325], [-2.007, 1.158, -5.325], [-4.013, 4.634, -5.325], [-4.013, -2.317, -5.325], [-6.02, -1.158, -4.506], [-8.027, 2.317, -4.506], [-4.013, 2.317, -4.506], [-6.02, 5.793, -4.506], [-8.027, -4.634, -4.506], [-2.007, 5.793, -4.506], [-2.007, -1.158, -4.506], [-6.02, -1.158, -2.048], [-8.027, 2.317, -2.048], [-4.013, 2.317, -2.048], [-6.02, 5.793, -2.048], [-8.027, -4.634, -2.048], [-2.007, 5.793, -2.048], [-2.007, -1.158, -2.048], [-4.013, 0.0, -1.229], [-6.02, 3.476, -1.229], [-2.007, 3.476, -1.229], [-4.013, 6.951, -1.229], [-6.02, -3.476, -1.229], [-8.027, 0.0, -1.229], [-2.007, 10.427, -1.229], [-4.013, 0.0, 1.229], [-6.02, 3.476, 1.229], [-2.007, 3.476, 1.229], [-4.013, 6.951, 1.229], [-6.02, -3.476, 1.229], [-8.027, 0.0, 1.229], [0.0, 0.0, 1.229], [-2.007, 1.158, 2.048], [-4.013, 4.634, 2.048], [-8.027, -2.317, 2.048], [-2.007, 8.11, 2.048], [-4.013, -2.317, 2.048], [-6.02, 1.158, 2.048], [-8.027, 4.634, 2.048], [-2.007, 1.158, 4.506], [-4.013, 4.634, 4.506], [-8.027, -2.317, 4.506], [-2.007, 8.11, 4.506], [-4.013, -2.317, 4.506], [-6.02, 1.158, 4.506], [-8.027, 4.634, 4.506], [-8.027, -4.634, 5.325], [-2.007, 5.793, 5.325], [-6.02, -1.158, 5.325], [-8.027, 2.317, 5.325], [-2.007, -1.158, 5.325], [-4.013, 2.317, 5.325], [-6.02, 5.793, 5.325], [-2.032, -1.149, 7.764], [-6.029, 5.784, 7.764], [-8.042, -4.616, 7.775], [-8.025, 2.316, 7.805], [-6.034, -1.143, 7.803], [-1.982, 5.794, 7.81], [-4.012, 2.323, 7.83], [-4.019, 6.948, 8.516], [-0.019, 0.01, 8.532], [-6.019, -3.481, 8.565], [-6.031, 3.493, 8.643], [-4.023, -0.012, 8.642], [-1.992, 3.485, 8.678], [-8.021, 0.017, 8.714], [-4.054, 6.957, 10.944], [-0.077, 0.035, 10.968], [-6.008, -3.502, 11.014], [-6.055, 3.512, 11.133], [-4.012, -0.084, 11.111], [-1.964, 3.446, 11.186], [-7.994, 0.022, 11.261], [-2.072, 8.145, 11.806], [-3.981, 4.671, 11.873], [-8.139, 4.628, 11.935], [-5.932, 1.209, 11.992], [-7.927, -2.334, 12.023], [-4.022, -2.429, 12.051], [-2.055, 1.126, 12.06], [-3.578, 8.899, 13.928], [-4.618, 1.992, 14.222], [-6.366, -2.448, 14.266], [-7.543, -6.017, 14.344], [-3.938, 5.681, 14.364], [-3.818, -2.865, 14.405], [-2.12, 1.105, 14.424], [-1.996, 3.549, 15.372], [-6.95, 5.403, 15.428], [-3.82, -0.597, 15.587], [-8.988, 1.182, 15.565], [-2.308, 5.97, 16.543], [-3.729, 1.769, 16.7], [-5.306, -2.498, 16.688], [-8.644, 3.598, 16.708], [-6.246, 2.684, 16.723], [-7.806, -1.573, 16.79], [-4.739, 7.139, 16.881], [-1.224, 0.904, 16.91], [-4.047, 4.336, 17.913], [-5.572, 0.027, 18.007], [-2.558, 8.746, 18.094], [-7.021, -4.308, 17.888], [-6.57, 5.246, 18.072], [-8.085, 0.922, 18.045], [-3.081, -0.815, 18.161], [-1.565, 3.512, 18.012], [-3.051, 1.621, 19.244], [-4.56, -2.761, 19.233], [-1.569, 5.943, 19.186], [-8.018, 3.319, 19.241], [-2.994, 4.03, 20.47], [-4.508, -0.324, 20.467], [-9.522, 1.384, 20.467], [-6.005, -4.682, 20.443], [-5.519, 4.905, 20.508], [-7.057, 0.535, 20.568], [-2.036, -1.201, 20.622], [-8.535, -3.787, 20.45], [-4.834, 2.236, 21.683], [-6.316, -2.164, 21.659], [-3.326, 6.509, 21.732], [-7.843, -6.414, 21.66], [-7.418, 3.053, 21.785], [-8.877, -1.238, 21.732], [-3.841, -2.983, 21.782], [-2.397, 1.325, 21.768]]}}, {"contact_face": "(10-10)", "contact_strains_percent": [4.8, 0.5], "area_angstrom2": 97.6, "formula": "Ge114In48Ni30", "electron_barrier_eV": 0.74, "hole_barrier_eV": -0.09, "interface_energy_J_per_m2": 0.81, "k_mesh": [4, 4, 1], "largest_force_eV_per_angstrom": 0.05, "relaxation_settled": true, "thickest_mixed_layer_angstrom": 0.0, "contact_atoms": 78, "contact_atoms_over_3.6_angstrom_from_the_semiconductors": 58, "structure_from_the_learned_potential": {"lattice_angstrom": [[-2.007, 10.427, 0.0], [-8.027, -6.951, 0.0], [2.373, -2.096, 42.058]], "species": ["In", "In", "In", "In", "Ni", "Ni", "Ni", "Ni", "In", "In", "In", "In", "Ni", "Ni", "Ni", "In", "In", "In", "In", "Ge", "Ge", "Ge", "Ge", "Ge", "Ge", "Ge", "Ge", "Ge", "Ge", "Ge", "Ge", "Ge", "Ge", "Ge", "Ge", "Ge", "Ge", "Ge", "Ge", "Ge", "Ge", "Ge", "Ge", "Ge", "Ge", "Ge", "Ge", "Ge", "Ge", "Ge", "Ge", "Ge", "Ge", "Ge", "Ge", "Ge", "Ge", "Ge", "Ge", "Ge", "Ge", "Ge", "Ge", "Ge", "Ge", "Ge", "Ge", "Ge", "Ge", "Ge", "Ge", "Ge", "Ge", "Ge", "Ge", "Ge", "Ge", "Ge", "Ge", "Ge", "Ge", "Ge", "Ge", "Ge", "Ge", "Ge", "Ge", "Ge", "Ge", "Ge", "Ge", "Ge", "Ge", "Ge", "Ge", "Ge", "Ge", "Ge", "Ge", "Ge", "Ge", "Ge", "Ge", "Ge", "Ge", "Ge", "Ge", "Ge", "Ge", "Ge", "Ge", "Ge", "Ge", "Ge", "Ge", "Ge", "Ge", "Ge", "Ge", "Ge", "Ge", "Ge", "Ge", "Ge", "Ge", "Ge", "Ge", "Ge", "Ge", "Ge", "Ge", "Ge", "Ge", "In", "In", "In", "In", "Ni", "Ni", "Ni", "In", "In", "In", "In", "Ni", "Ni", "Ni", "Ni", "In", "In", "In", "In", "In", "In", "In", "In", "Ni", "Ni", "Ni", "Ni", "In", "In", "In", "In", "Ni", "Ni", "Ni", "Ni", "In", "In", "In", "In", "In", "In", "In", "In", "Ni", "Ni", "Ni", "Ni", "In", "In", "In", "In", "Ni", "Ni", "Ni", "Ni", "In", "In", "In", "In"], "cartesian_positions_angstrom": [[-4.663, 2.695, -16.852], [-9.211, 1.835, -16.864], [-3.637, -2.498, -16.813], [-8.236, -3.423, -16.793], [-5.164, 5.365, -16.657], [-7.592, -5.968, -16.612], [-4.257, 0.141, -16.602], [-8.682, -0.709, -16.584], [-6.74, 0.706, -15.36], [-5.568, -4.534, -15.347], [-2.925, 6.529, -15.282], [-2.09, 1.179, -15.202], [-7.95, -4.588, -14.424], [-4.49, 1.66, -14.414], [-5.375, 6.776, -14.355], [-4.912, 4.199, -14.315], [-4.561, -1.112, -14.254], [-9.285, 3.322, -14.249], [-8.336, -1.963, -14.232], [-3.856, 8.828, -14.039], [-4.054, 2.25, -12.164], [-5.947, 5.95, -12.134], [-8.039, -4.652, -12.112], [-1.983, 5.738, -12.071], [-8.082, 2.396, -11.984], [-6.029, -1.216, -11.951], [-1.952, -1.171, -11.648], [-6.001, 3.55, -11.219], [-2.039, 3.419, -11.178], [-8.046, 0.027, -11.166], [-6.032, -3.53, -11.128], [-4.045, 0.004, -11.03], [-3.953, 6.896, -11.024], [-7.998, -6.874, -10.941], [-6.021, 3.494, -8.702], [-2.017, 3.463, -8.687], [-8.014, 0.014, -8.667], [-6.011, -3.48, -8.654], [-4.022, 0.013, -8.579], [-3.987, 6.913, -8.576], [-10.02, 3.5, -8.522], [-8.033, -2.318, -7.821], [-6.028, 1.186, -7.796], [-4.005, -2.325, -7.793], [-4.011, 4.599, -7.786], [-1.988, 8.105, -7.779], [-7.996, 4.649, -7.775], [-2.012, 1.177, -7.77], [-8.027, -2.317, -5.325], [-2.007, 8.11, -5.325], [-6.02, 1.158, -5.325], [-8.027, 4.634, -5.325], [-2.007, 1.158, -5.325], [-4.013, 4.634, -5.325], [-4.013, -2.317, -5.325], [-6.02, -1.158, -4.506], [-8.027, 2.317, -4.506], [-4.013, 2.317, -4.506], [-6.02, 5.793, -4.506], [-8.027, -4.634, -4.506], [-2.007, 5.793, -4.506], [-2.007, -1.158, -4.506], [-6.02, -1.158, -2.048], [-8.027, 2.317, -2.048], [-4.013, 2.317, -2.048], [-6.02, 5.793, -2.048], [-8.027, -4.634, -2.048], [-2.007, 5.793, -2.048], [-2.007, -1.158, -2.048], [-4.013, 0.0, -1.229], [-6.02, 3.476, -1.229], [-2.007, 3.476, -1.229], [-4.013, 6.951, -1.229], [-6.02, -3.476, -1.229], [-8.027, 0.0, -1.229], [-2.007, 10.427, -1.229], [-4.013, 0.0, 1.229], [-6.02, 3.476, 1.229], [-2.007, 3.476, 1.229], [-4.013, 6.951, 1.229], [-6.02, -3.476, 1.229], [-8.027, 0.0, 1.229], [0.0, 0.0, 1.229], [-2.007, 1.158, 2.048], [-4.013, 4.634, 2.048], [-8.027, -2.317, 2.048], [-2.007, 8.11, 2.048], [-4.013, -2.317, 2.048], [-6.02, 1.158, 2.048], [-8.027, 4.634, 2.048], [-2.007, 1.158, 4.506], [-4.013, 4.634, 4.506], [-8.027, -2.317, 4.506], [-2.007, 8.11, 4.506], [-4.013, -2.317, 4.506], [-6.02, 1.158, 4.506], [-8.027, 4.634, 4.506], [-8.027, -4.634, 5.325], [-2.007, 5.793, 5.325], [-6.02, -1.158, 5.325], [-8.027, 2.317, 5.325], [-2.007, -1.158, 5.325], [-4.013, 2.317, 5.325], [-6.02, 5.793, 5.325], [-2.005, -1.177, 7.768], [-6.053, -1.172, 7.773], [-4.034, 2.323, 7.779], [-8.036, -4.624, 7.792], [-2.01, 5.83, 7.786], [-8.019, 2.288, 7.794], [-6.016, 5.794, 7.82], [-4.03, -0.024, 8.522], [-2.035, 3.515, 8.575], [-10.028, 3.461, 8.57], [-6.029, -3.469, 8.652], [-6.036, 3.463, 8.667], [-4.005, 6.966, 8.685], [-8.027, -0.018, 8.703], [-4.045, -0.079, 10.941], [-2.071, 3.534, 11.024], [-10.007, 3.47, 11.016], [-6.011, -3.424, 11.125], [-6.007, 3.448, 11.165], [-3.981, 7.012, 11.175], [-8.044, -0.072, 11.221], [-2.063, 1.17, 11.639], [-8.031, 4.686, 11.937], [-5.964, 1.08, 11.986], [-4.047, 4.692, 12.06], [-4.005, -2.303, 12.112], [-8.102, -2.477, 12.134], [-1.964, 8.181, 12.163], [-2.15, 1.602, 14.028], [-5.674, 5.447, 14.243], [-4.749, 0.157, 14.248], [-7.467, -5.833, 14.25], [-9.133, -0.724, 14.322], [-8.655, -3.302, 14.352], [-9.544, 1.818, 14.411], [-4.078, -2.36, 14.422], [-1.911, -1.174, 15.203], [-3.074, 3.893, 15.296], [-6.461, -2.407, 15.348], [-7.294, 2.782, 15.362], [-5.343, 4.19, 16.588], [-9.775, 3.34, 16.603], [-4.431, -0.974, 16.614], [-8.864, -1.887, 16.662], [-5.802, 6.905, 16.797], [-8.389, -4.452, 16.813], [-4.827, 1.642, 16.866], [-9.373, 0.784, 16.852], [-3.294, 5.744, 17.861], [-2.276, 0.527, 17.869], [-7.787, 4.885, 17.815], [-6.834, -0.354, 17.862], [-3.791, 8.409, 17.918], [-2.824, 3.184, 17.95], [-6.295, -2.897, 17.994], [-7.294, 2.322, 18.005], [-5.211, 3.553, 19.186], [-4.196, -1.665, 19.166], [-9.718, 2.691, 19.172], [-8.721, -2.569, 19.186], [-3.089, 4.684, 20.365], [-2.072, -0.53, 20.376], [-7.601, 3.81, 20.381], [-6.594, -1.413, 20.375], [-3.592, 7.314, 20.415], [-2.594, 2.094, 20.434], [-6.097, -4.004, 20.421], [-7.104, 1.218, 20.435], [-5.568, 5.386, 21.64], [-4.562, 0.163, 21.625], [-8.073, -5.932, 21.646], [-9.071, -0.714, 21.628], [-4.055, -2.424, 21.68], [-5.062, 2.798, 21.686], [-8.566, -3.3, 21.697], [-9.583, 1.914, 21.682], [-7.464, 3.052, 22.892], [-6.447, -2.168, 22.874], [-1.94, -1.305, 22.885], [-2.937, 3.95, 22.873], [-5.361, 4.281, 24.067], [-4.363, -0.937, 24.056], [-9.871, 3.403, 24.145], [-8.832, -1.801, 24.114], [-5.88, 6.924, 24.245], [-4.831, 1.735, 24.198], [-8.368, -4.36, 24.201], [-9.387, 0.857, 24.191]]}, "structure_relaxed_in_r2scan": {"lattice_angstrom": [[-2.007, 10.427, 0.0], [-8.027, -6.951, 0.0], [2.41, -2.091, 42.011]], "species": ["In", "In", "In", "In", "Ni", "Ni", "Ni", "Ni", "In", "In", "In", "In", "Ni", "Ni", "Ni", "In", "In", "In", "In", "Ge", "Ge", "Ge", "Ge", "Ge", "Ge", "Ge", "Ge", "Ge", "Ge", "Ge", "Ge", "Ge", "Ge", "Ge", "Ge", "Ge", "Ge", "Ge", "Ge", "Ge", "Ge", "Ge", "Ge", "Ge", "Ge", "Ge", "Ge", "Ge", "Ge", "Ge", "Ge", "Ge", "Ge", "Ge", "Ge", "Ge", "Ge", "Ge", "Ge", "Ge", "Ge", "Ge", "Ge", "Ge", "Ge", "Ge", "Ge", "Ge", "Ge", "Ge", "Ge", "Ge", "Ge", "Ge", "Ge", "Ge", "Ge", "Ge", "Ge", "Ge", "Ge", "Ge", "Ge", "Ge", "Ge", "Ge", "Ge", "Ge", "Ge", "Ge", "Ge", "Ge", "Ge", "Ge", "Ge", "Ge", "Ge", "Ge", "Ge", "Ge", "Ge", "Ge", "Ge", "Ge", "Ge", "Ge", "Ge", "Ge", "Ge", "Ge", "Ge", "Ge", "Ge", "Ge", "Ge", "Ge", "Ge", "Ge", "Ge", "Ge", "Ge", "Ge", "Ge", "Ge", "Ge", "Ge", "Ge", "Ge", "Ge", "Ge", "Ge", "Ge", "Ge", "In", "In", "In", "In", "Ni", "Ni", "Ni", "In", "In", "In", "In", "Ni", "Ni", "Ni", "Ni", "In", "In", "In", "In", "In", "In", "In", "In", "Ni", "Ni", "Ni", "Ni", "In", "In", "In", "In", "Ni", "Ni", "Ni", "Ni", "In", "In", "In", "In", "In", "In", "In", "In", "Ni", "Ni", "Ni", "Ni", "In", "In", "In", "In", "Ni", "Ni", "Ni", "Ni", "In", "In", "In", "In"], "cartesian_positions_angstrom": [[-4.696, 2.698, -16.837], [-9.231, 1.846, -16.86], [-3.672, -2.51, -16.784], [-8.239, -3.412, -16.763], [-5.163, 5.34, -16.679], [-7.585, -5.963, -16.592], [-4.268, 0.136, -16.559], [-8.685, -0.695, -16.55], [-6.736, 0.702, -15.359], [-5.589, -4.53, -15.353], [-2.98, 6.574, -15.325], [-2.1, 1.183, -15.173], [-7.959, -4.573, -14.398], [-4.492, 1.685, -14.387], [-5.407, 6.77, -14.34], [-4.943, 4.216, -14.296], [-4.594, -1.146, -14.236], [-9.295, 3.346, -14.213], [-8.497, -1.987, -14.201], [-3.872, 8.836, -14.025], [-4.048, 2.258, -12.122], [-5.943, 5.933, -12.108], [-8.045, -4.666, -12.081], [-1.949, 5.722, -11.979], [-8.086, 2.395, -11.957], [-5.996, -1.198, -11.919], [-1.942, -1.175, -11.636], [-6.0, 3.545, -11.192], [-2.032, 3.403, -11.139], [-8.019, 0.035, -11.161], [-6.031, -3.534, -11.136], [-4.019, 0.001, -11.016], [-3.948, 6.884, -11.021], [-7.998, -6.875, -10.927], [-6.026, 3.493, -8.679], [-2.016, 3.463, -8.657], [-8.003, 0.015, -8.658], [-6.014, -3.481, -8.654], [-4.014, 0.011, -8.562], [-3.981, 6.918, -8.566], [-10.018, 3.497, -8.508], [-8.027, -2.316, -7.824], [-6.023, 1.185, -7.795], [-4.005, -2.33, -7.801], [-4.013, 4.604, -7.785], [-1.981, 8.105, -7.782], [-8.0, 4.651, -7.774], [-2.007, 1.174, -7.768], [-8.027, -2.317, -5.325], [-2.007, 8.11, -5.325], [-6.02, 1.158, -5.325], [-8.027, 4.634, -5.325], [-2.007, 1.158, -5.325], [-4.013, 4.634, -5.325], [-4.013, -2.317, -5.325], [-6.02, -1.158, -4.506], [-8.027, 2.317, -4.506], [-4.013, 2.317, -4.506], [-6.02, 5.793, -4.506], [-8.027, -4.634, -4.506], [-2.007, 5.793, -4.506], [-2.007, -1.158, -4.506], [-6.02, -1.158, -2.048], [-8.027, 2.317, -2.048], [-4.013, 2.317, -2.048], [-6.02, 5.793, -2.048], [-8.027, -4.634, -2.048], [-2.007, 5.793, -2.048], [-2.007, -1.158, -2.048], [-4.013, 0.0, -1.229], [-6.02, 3.476, -1.229], [-2.007, 3.476, -1.229], [-4.013, 6.951, -1.229], [-6.02, -3.476, -1.229], [-8.027, 0.0, -1.229], [-2.007, 10.427, -1.229], [-4.013, 0.0, 1.229], [-6.02, 3.476, 1.229], [-2.007, 3.476, 1.229], [-4.013, 6.951, 1.229], [-6.02, -3.476, 1.229], [-8.027, 0.0, 1.229], [0.0, 0.0, 1.229], [-2.007, 1.158, 2.048], [-4.013, 4.634, 2.048], [-8.027, -2.317, 2.048], [-2.007, 8.11, 2.048], [-4.013, -2.317, 2.048], [-6.02, 1.158, 2.048], [-8.027, 4.634, 2.048], [-2.007, 1.158, 4.506], [-4.013, 4.634, 4.506], [-8.027, -2.317, 4.506], [-2.007, 8.11, 4.506], [-4.013, -2.317, 4.506], [-6.02, 1.158, 4.506], [-8.027, 4.634, 4.506], [-8.027, -4.634, 5.325], [-2.007, 5.793, 5.325], [-6.02, -1.158, 5.325], [-8.027, 2.317, 5.325], [-2.007, -1.158, 5.325], [-4.013, 2.317, 5.325], [-6.02, 5.793, 5.325], [-2.008, -1.173, 7.767], [-6.048, -1.175, 7.775], [-4.042, 2.322, 7.784], [-8.037, -4.621, 7.802], [-2.008, 5.824, 7.787], [-8.026, 2.291, 7.796], [-6.022, 5.792, 7.826], [-4.03, -0.021, 8.512], [-2.041, 3.509, 8.569], [-10.035, 3.464, 8.563], [-6.027, -3.469, 8.657], [-6.046, 3.461, 8.661], [-4.006, 6.965, 8.658], [-8.022, -0.017, 8.682], [-4.046, -0.077, 10.932], [-2.075, 3.544, 11.024], [-10.033, 3.473, 11.018], [-6.012, -3.417, 11.141], [-6.035, 3.439, 11.165], [-3.99, 7.027, 11.139], [-8.049, -0.069, 11.198], [-2.074, 1.175, 11.64], [-8.058, 4.671, 11.919], [-5.963, 1.08, 11.964], [-4.079, 4.707, 11.972], [-3.997, -2.286, 12.089], [-8.108, -2.457, 12.114], [-1.974, 8.168, 12.128], [-2.145, 1.594, 14.029], [-5.51, 5.472, 14.215], [-4.748, 0.131, 14.223], [-7.442, -5.804, 14.244], [-9.1, -0.741, 14.308], [-8.637, -3.295, 14.349], [-9.554, 1.791, 14.395], [-4.077, -2.378, 14.41], [-1.911, -1.178, 15.19], [-3.028, 3.849, 15.354], [-6.449, -2.42, 15.367], [-7.311, 2.779, 15.378], [-5.357, 4.174, 16.566], [-9.777, 3.341, 16.574], [-4.454, -0.986, 16.606], [-8.88, -1.864, 16.697], [-5.814, 6.888, 16.778], [-8.37, -4.443, 16.797], [-4.821, 1.63, 16.875], [-9.357, 0.777, 16.85], [-3.307, 5.755, 17.859], [-2.262, 0.536, 17.85], [-7.78, 4.883, 17.81], [-6.835, -0.351, 17.87], [-3.774, 8.434, 17.87], [-2.803, 3.187, 17.971], [-6.277, -2.89, 18.001], [-7.262, 2.32, 18.022], [-5.205, 3.553, 19.169], [-4.177, -1.67, 19.15], [-9.704, 2.679, 19.156], [-8.707, -2.589, 19.187], [-3.079, 4.677, 20.336], [-2.068, -0.536, 20.359], [-7.602, 3.808, 20.379], [-6.582, -1.423, 20.366], [-3.577, 7.317, 20.402], [-2.599, 2.084, 20.428], [-6.089, -4.012, 20.415], [-7.088, 1.22, 20.43], [-5.561, 5.394, 21.618], [-4.563, 0.162, 21.602], [-8.073, -5.935, 21.632], [-9.051, -0.702, 21.608], [-4.047, -2.426, 21.654], [-5.066, 2.806, 21.668], [-8.569, -3.294, 21.698], [-9.58, 1.918, 21.673], [-7.471, 3.052, 22.881], [-6.442, -2.172, 22.863], [-1.942, -1.296, 22.875], [-2.94, 3.971, 22.844], [-5.369, 4.273, 24.03], [-4.384, -0.938, 24.009], [-9.878, 3.378, 24.164], [-8.842, -1.805, 24.065], [-5.868, 6.928, 24.224], [-4.807, 1.735, 24.161], [-8.335, -4.37, 24.175], [-9.38, 0.849, 24.182]]}}, {"contact_face": "(10-10)", "contact_strains_percent": [6.4, -1.0], "area_angstrom2": 97.6, "formula": "Ge113In48Ni27", "electron_barrier_eV": 0.77, "hole_barrier_eV": -0.12, "interface_energy_J_per_m2": 0.73, "k_mesh": [4, 2, 1], "largest_force_eV_per_angstrom": 0.061, "relaxation_settled": true, "thickest_mixed_layer_angstrom": 0.0, "contact_atoms": 75, "contact_atoms_over_3.6_angstrom_from_the_semiconductors": 58, "structure_from_the_learned_potential": {"lattice_angstrom": [[0.0, 6.951, 0.0], [-14.047, -3.476, 0.0], [-6.934, -1.71, 41.893]], "species": ["In", "In", "In", "In", "Ni", "Ni", "Ni", "Ni", "In", "In", "In", "In", "Ni", "In", "Ni", "In", "In", "In", "Ge", "Ge", "Ge", "Ge", "Ge", "Ge", "Ge", "Ge", "Ge", "Ge", "Ge", "Ge", "Ge", "Ge", "Ge", "Ge", "Ge", "Ge", "Ge", "Ge", "Ge", "Ge", "Ge", "Ge", "Ge", "Ge", "Ge", "Ge", "Ge", "Ge", "Ge", "Ge", "Ge", "Ge", "Ge", "Ge", "Ge", "Ge", "Ge", "Ge", "Ge", "Ge", "Ge", "Ge", "Ge", "Ge", "Ge", "Ge", "Ge", "Ge", "Ge", "Ge", "Ge", "Ge", "Ge", "Ge", "Ge", "Ge", "Ge", "Ge", "Ge", "Ge", "Ge", "Ge", "Ge", "Ge", "Ge", "Ge", "Ge", "Ge", "Ge", "Ge", "Ge", "Ge", "Ge", "Ge", "Ge", "Ge", "Ge", "Ge", "Ge", "Ge", "Ge", "Ge", "Ge", "Ge", "Ge", "Ge", "Ge", "Ge", "Ge", "Ge", "Ge", "Ge", "Ge", "Ge", "Ge", "Ge", "Ge", "Ge", "Ge", "Ge", "Ge", "Ge", "Ge", "Ge", "Ge", "Ge", "Ge", "Ge", "Ge", "Ge", "Ge", "In", "In", "In", "Ni", "In", "In", "In", "In", "In", "Ni", "Ni", "Ni", "Ni", "In", "In", "In", "In", "In", "In", "In", "In", "Ni", "Ni", "Ni", "Ni", "In", "In", "In", "In", "Ni", "Ni", "Ni", "Ni", "In", "In", "In", "In", "In", "In", "In", "In", "Ni", "Ni", "Ni", "Ni", "In", "In", "In", "In", "Ni", "Ni", "Ni", "Ni", "In", "In", "In", "In"], "cartesian_positions_angstrom": [[-12.974, 2.687, -16.869], [-5.931, 0.888, -16.852], [-9.48, -1.605, -16.796], [-2.503, 3.553, -16.795], [-4.18, 5.781, -16.713], [-0.708, 1.52, -16.681], [-7.811, 3.234, -16.686], [-11.259, 0.584, -16.646], [-2.857, 0.761, -15.431], [-10.002, 2.686, -15.367], [-6.506, 5.004, -15.366], [-13.724, -0.002, -15.22], [-12.206, 1.917, -14.461], [-7.143, 2.068, -14.408], [-5.294, 0.006, -14.378], [-10.635, -0.252, -14.328], [-13.981, -3.07, -14.338], [-3.457, 4.973, -14.286], [-4.412, 2.354, -13.975], [-5.953, -0.977, -12.213], [-12.076, 2.245, -12.171], [-13.996, -1.214, -12.11], [-2.059, 5.75, -11.994], [-10.017, -1.101, -11.909], [-7.982, 2.364, -11.902], [-3.996, 2.32, -11.619], [-10.085, 3.465, -11.225], [-14.031, 3.428, -11.132], [-7.961, 0.037, -11.103], [-6.012, 3.65, -11.087], [-12.06, -0.009, -11.08], [-1.908, 3.455, -11.083], [-4.012, -0.037, -10.982], [-10.041, 3.479, -8.708], [-8.009, 0.005, -8.63], [-14.047, 3.45, -8.642], [-6.028, 3.538, -8.616], [-12.045, -0.012, -8.614], [-1.958, 3.464, -8.612], [-4.008, -0.016, -8.55], [-10.029, 1.168, -7.814], [-12.04, -2.335, -7.803], [-6.017, 1.192, -7.794], [-8.051, 4.645, -7.789], [-1.988, 1.147, -7.78], [-3.988, 4.618, -7.771], [-14.028, 1.154, -7.769], [-8.027, 4.634, -5.325], [-4.013, 4.634, -5.325], [-6.02, 1.158, -5.325], [0.0, 4.634, -5.325], [-2.007, 1.158, -5.325], [-10.033, 1.158, -5.325], [-12.04, -2.317, -5.325], [-6.02, -1.158, -4.506], [-2.007, 5.793, -4.506], [-4.013, 2.317, -4.506], [-12.04, 2.317, -4.506], [0.0, 2.317, -4.506], [-8.027, 2.317, -4.506], [-10.033, -1.158, -4.506], [-6.02, -1.158, -2.048], [-2.007, 5.793, -2.048], [-4.013, 2.317, -2.048], [-12.04, 2.317, -2.048], [0.0, 2.317, -2.048], [-8.027, 2.317, -2.048], [-10.033, -1.158, -2.048], [-4.013, 0.0, -1.229], [0.0, 6.951, -1.229], [-2.007, 3.476, -1.229], [-10.033, 3.476, -1.229], [-12.04, 0.0, -1.229], [-6.02, 3.476, -1.229], [-8.027, 0.0, -1.229], [-4.013, 0.0, 1.229], [0.0, 6.951, 1.229], [-2.007, 3.476, 1.229], [-10.033, 3.476, 1.229], [-12.04, 0.0, 1.229], [-6.02, 3.476, 1.229], [-8.027, 0.0, 1.229], [-2.007, 1.158, 2.048], [-12.04, -2.317, 2.048], [0.0, 4.634, 2.048], [-8.027, 4.634, 2.048], [-10.033, 1.158, 2.048], [-4.013, 4.634, 2.048], [-6.02, 1.158, 2.048], [-2.007, 1.158, 4.506], [-12.04, -2.317, 4.506], [0.0, 4.634, 4.506], [-8.027, 4.634, 4.506], [-10.033, 1.158, 4.506], [-4.013, 4.634, 4.506], [-6.02, 1.158, 4.506], [0.0, 2.317, 5.325], [-10.033, -1.158, 5.325], [-12.04, 2.317, 5.325], [-6.02, -1.158, 5.325], [-8.027, 2.317, 5.325], [-2.007, 5.793, 5.325], [-4.013, 2.317, 5.325], [-3.994, 2.347, 7.764], [-6.033, -1.147, 7.775], [-1.98, 5.81, 7.784], [-8.046, 2.298, 7.797], [-12.043, 2.292, 7.797], [-14.057, -1.171, 7.8], [-10.064, -1.15, 7.81], [-4.006, 0.025, 8.533], [-6.022, 3.472, 8.543], [-10.055, 3.48, 8.621], [-1.996, 3.506, 8.63], [-8.04, -0.024, 8.668], [-14.016, 3.466, 8.661], [-12.087, -0.012, 8.689], [-4.027, 0.022, 10.962], [-6.018, 3.421, 10.977], [-10.07, 3.498, 11.096], [-2.005, 3.558, 11.109], [-7.983, -0.032, 11.166], [-14.002, 3.449, 11.157], [-12.154, -0.021, 11.207], [-2.004, 1.196, 11.788], [-4.075, 4.675, 11.845], [-10.064, 1.152, 11.838], [-7.995, 4.528, 11.939], [-5.958, 1.148, 12.039], [-12.028, -2.33, 12.163], [-0.103, 4.671, 12.243], [-7.439, 3.126, 14.165], [-4.28, -1.078, 14.229], [-1.298, 1.145, 14.298], [-5.888, 1.041, 14.33], [-10.7, 0.828, 14.334], [-1.058, 5.228, 14.924], [-11.891, -2.219, 14.94], [-4.398, 2.866, 15.18], [-7.982, -0.031, 15.203], [-10.334, -0.586, 16.387], [-14.03, -2.951, 16.387], [-3.327, 4.848, 16.47], [-6.935, 2.219, 16.504], [-12.31, 1.939, 16.389], [-8.709, 4.307, 16.614], [-1.664, 2.74, 16.662], [-5.167, 0.136, 16.723], [-5.849, 4.409, 17.71], [-2.349, 0.079, 17.721], [-9.43, 1.685, 17.657], [-12.855, -0.737, 17.658], [-7.648, -0.384, 17.809], [-4.154, 2.333, 17.826], [-11.235, 4.082, 17.52], [-0.622, 4.946, 17.572], [-6.47, 1.655, 19.011], [-2.896, 4.278, 19.006], [-9.946, -1.041, 18.965], [-13.442, 3.39, 18.906], [-5.141, 3.546, 20.232], [-1.617, 6.188, 20.203], [-8.715, 0.93, 20.187], [-12.207, -1.654, 20.18], [-6.918, -1.225, 20.24], [-3.411, 1.395, 20.236], [-10.471, 3.115, 20.128], [-13.963, 0.546, 20.155], [-7.654, 3.125, 21.46], [-4.132, 5.756, 21.494], [-11.164, 0.525, 21.424], [-0.596, 1.427, 21.451], [-9.408, -1.638, 21.441], [-5.889, 0.985, 21.476], [-12.93, 2.728, 21.392], [-2.377, 3.595, 21.464], [-8.16, 0.311, 22.666], [-4.627, 2.9, 22.71], [-11.653, -2.338, 22.655], [-1.121, 5.534, 22.662], [-6.941, 2.232, 23.984], [-3.36, 4.871, 23.932], [-10.413, -0.367, 23.888], [-13.934, -2.995, 23.946], [-8.686, 4.481, 23.936], [-5.204, 0.164, 24.012], [-12.222, 1.847, 23.924], [-1.667, 2.761, 23.965]]}, "structure_relaxed_in_r2scan": {"lattice_angstrom": [[0.0, 6.951, 0.0], [-14.047, -3.476, 0.0], [-6.918, -1.735, 41.86]], "species": ["In", "In", "In", "In", "Ni", "Ni", "Ni", "Ni", "In", "In", "In", "In", "Ni", "In", "Ni", "In", "In", "In", "Ge", "Ge", "Ge", "Ge", "Ge", "Ge", "Ge", "Ge", "Ge", "Ge", "Ge", "Ge", "Ge", "Ge", "Ge", "Ge", "Ge", "Ge", "Ge", "Ge", "Ge", "Ge", "Ge", "Ge", "Ge", "Ge", "Ge", "Ge", "Ge", "Ge", "Ge", "Ge", "Ge", "Ge", "Ge", "Ge", "Ge", "Ge", "Ge", "Ge", "Ge", "Ge", "Ge", "Ge", "Ge", "Ge", "Ge", "Ge", "Ge", "Ge", "Ge", "Ge", "Ge", "Ge", "Ge", "Ge", "Ge", "Ge", "Ge", "Ge", "Ge", "Ge", "Ge", "Ge", "Ge", "Ge", "Ge", "Ge", "Ge", "Ge", "Ge", "Ge", "Ge", "Ge", "Ge", "Ge", "Ge", "Ge", "Ge", "Ge", "Ge", "Ge", "Ge", "Ge", "Ge", "Ge", "Ge", "Ge", "Ge", "Ge", "Ge", "Ge", "Ge", "Ge", "Ge", "Ge", "Ge", "Ge", "Ge", "Ge", "Ge", "Ge", "Ge", "Ge", "Ge", "Ge", "Ge", "Ge", "Ge", "Ge", "Ge", "Ge", "Ge", "In", "In", "In", "Ni", "In", "In", "In", "In", "In", "Ni", "Ni", "Ni", "Ni", "In", "In", "In", "In", "In", "In", "In", "In", "Ni", "Ni", "Ni", "Ni", "In", "In", "In", "In", "Ni", "Ni", "Ni", "Ni", "In", "In", "In", "In", "In", "In", "In", "In", "Ni", "Ni", "Ni", "Ni", "In", "In", "In", "In", "Ni", "Ni", "Ni", "Ni", "In", "In", "In", "In"], "cartesian_positions_angstrom": [[-12.991, 2.712, -16.825], [-5.961, 0.888, -16.809], [-9.498, -1.594, -16.754], [-2.532, 3.563, -16.772], [-4.18, 5.763, -16.716], [-0.732, 1.524, -16.656], [-7.827, 3.229, -16.674], [-11.264, 0.59, -16.632], [-2.884, 0.753, -15.436], [-10.025, 2.714, -15.358], [-6.516, 5.006, -15.357], [-13.719, -0.008, -15.196], [-12.222, 1.921, -14.447], [-7.147, 2.085, -14.37], [-5.291, 0.011, -14.364], [-10.665, -0.2, -14.265], [-13.982, -3.066, -14.287], [-3.515, 4.992, -14.211], [-4.417, 2.346, -13.94], [-5.922, -0.954, -12.165], [-12.068, 2.236, -12.137], [-13.987, -1.231, -12.034], [-2.031, 5.772, -11.97], [-10.01, -1.102, -11.877], [-7.97, 2.377, -11.864], [-4.003, 2.341, -11.574], [-10.08, 3.458, -11.22], [-14.0, 3.408, -11.093], [-7.955, 0.033, -11.108], [-6.011, 3.672, -11.067], [-12.051, -0.007, -11.055], [-1.908, 3.46, -11.08], [-3.989, -0.022, -10.964], [-10.038, 3.481, -8.7], [-8.007, 0.003, -8.63], [-14.052, 3.457, -8.606], [-6.034, 3.537, -8.598], [-12.044, -0.007, -8.593], [-1.96, 3.472, -8.602], [-4.002, -0.012, -8.53], [-10.023, 1.167, -7.819], [-12.035, -2.336, -7.807], [-6.018, 1.185, -7.798], [-8.053, 4.645, -7.791], [-1.991, 1.154, -7.779], [-3.991, 4.616, -7.775], [-14.03, 1.152, -7.767], [-8.027, 4.634, -5.325], [-4.013, 4.634, -5.325], [-6.02, 1.158, -5.325], [0.0, 4.634, -5.325], [-2.007, 1.158, -5.325], [-10.033, 1.158, -5.325], [-12.04, -2.317, -5.325], [-6.02, -1.158, -4.506], [-2.007, 5.793, -4.506], [-4.013, 2.317, -4.506], [-12.04, 2.317, -4.506], [0.0, 2.317, -4.506], [-8.027, 2.317, -4.506], [-10.033, -1.158, -4.506], [-6.02, -1.158, -2.048], [-2.007, 5.793, -2.048], [-4.013, 2.317, -2.048], [-12.04, 2.317, -2.048], [0.0, 2.317, -2.048], [-8.027, 2.317, -2.048], [-10.033, -1.158, -2.048], [-4.013, 0.0, -1.229], [0.0, 6.951, -1.229], [-2.007, 3.476, -1.229], [-10.033, 3.476, -1.229], [-12.04, 0.0, -1.229], [-6.02, 3.476, -1.229], [-8.027, 0.0, -1.229], [-4.013, 0.0, 1.229], [0.0, 6.951, 1.229], [-2.007, 3.476, 1.229], [-10.033, 3.476, 1.229], [-12.04, 0.0, 1.229], [-6.02, 3.476, 1.229], [-8.027, 0.0, 1.229], [-2.007, 1.158, 2.048], [-12.04, -2.317, 2.048], [0.0, 4.634, 2.048], [-8.027, 4.634, 2.048], [-10.033, 1.158, 2.048], [-4.013, 4.634, 2.048], [-6.02, 1.158, 2.048], [-2.007, 1.158, 4.506], [-12.04, -2.317, 4.506], [0.0, 4.634, 4.506], [-8.027, 4.634, 4.506], [-10.033, 1.158, 4.506], [-4.013, 4.634, 4.506], [-6.02, 1.158, 4.506], [0.0, 2.317, 5.325], [-10.033, -1.158, 5.325], [-12.04, 2.317, 5.325], [-6.02, -1.158, 5.325], [-8.027, 2.317, 5.325], [-2.007, 5.793, 5.325], [-4.013, 2.317, 5.325], [-3.996, 2.343, 7.763], [-6.033, -1.149, 7.775], [-1.983, 5.802, 7.785], [-8.041, 2.298, 7.803], [-12.037, 2.297, 7.802], [-14.061, -1.17, 7.807], [-10.055, -1.153, 7.817], [-4.006, 0.018, 8.516], [-6.016, 3.468, 8.533], [-10.047, 3.476, 8.624], [-2.003, 3.496, 8.629], [-8.036, -0.028, 8.662], [-14.018, 3.458, 8.648], [-12.083, -0.016, 8.672], [-4.041, 0.019, 10.944], [-6.021, 3.42, 10.966], [-10.06, 3.503, 11.103], [-2.006, 3.553, 11.113], [-7.97, -0.026, 11.165], [-14.001, 3.448, 11.145], [-12.145, -0.013, 11.187], [-2.015, 1.177, 11.73], [-4.079, 4.66, 11.806], [-10.053, 1.152, 11.804], [-7.991, 4.538, 11.913], [-5.953, 1.152, 12.011], [-12.028, -2.324, 12.116], [-0.087, 4.67, 12.207], [-7.369, 3.138, 14.118], [-4.312, -1.07, 14.178], [-1.352, 1.129, 14.252], [-5.882, 1.05, 14.318], [-10.732, 0.822, 14.298], [-1.031, 5.228, 14.916], [-11.904, -2.246, 14.92], [-4.369, 2.864, 15.156], [-7.984, -0.001, 15.184], [-10.333, -0.591, 16.363], [-14.073, -2.941, 16.352], [-3.317, 4.862, 16.452], [-6.942, 2.234, 16.507], [-12.296, 1.954, 16.393], [-8.669, 4.334, 16.596], [-1.669, 2.733, 16.644], [-5.169, 0.134, 16.688], [-5.822, 4.414, 17.694], [-2.362, 0.074, 17.706], [-9.423, 1.699, 17.616], [-12.834, -0.749, 17.613], [-7.643, -0.364, 17.803], [-4.158, 2.315, 17.817], [-11.193, 4.07, 17.528], [-0.63, 4.934, 17.583], [-6.463, 1.655, 18.997], [-2.892, 4.261, 18.986], [-9.943, -1.028, 18.944], [-13.439, 3.4, 18.868], [-5.142, 3.54, 20.223], [-1.595, 6.159, 20.185], [-8.704, 0.926, 20.175], [-12.193, -1.67, 20.176], [-6.93, -1.235, 20.23], [-3.407, 1.396, 20.232], [-10.472, 3.111, 20.103], [-13.943, 0.537, 20.128], [-7.662, 3.127, 21.458], [-4.141, 5.754, 21.47], [-11.162, 0.532, 21.405], [-0.595, 1.428, 21.43], [-9.422, -1.638, 21.428], [-5.905, 0.996, 21.46], [-12.95, 2.744, 21.37], [-2.385, 3.595, 21.452], [-8.164, 0.312, 22.66], [-4.635, 2.894, 22.708], [-11.645, -2.358, 22.654], [-1.12, 5.519, 22.657], [-6.932, 2.215, 23.998], [-3.376, 4.873, 23.898], [-10.43, -0.37, 23.846], [-13.92, -3.015, 23.911], [-8.675, 4.485, 23.944], [-5.213, 0.144, 23.999], [-12.234, 1.819, 23.914], [-1.672, 2.75, 23.964]]}}, {"contact_face": "(0001)", "contact_strains_percent": [5.7, 5.7], "area_angstrom2": 55.8, "formula": "Ge64In24Ni12", "electron_barrier_eV": 0.63, "hole_barrier_eV": 0.02, "interface_energy_J_per_m2": 0.73, "k_mesh": [4, 4, 1], "largest_force_eV_per_angstrom": 0.047, "relaxation_settled": true, "thickest_mixed_layer_angstrom": 0.0, "contact_atoms": 36, "contact_atoms_over_3.6_angstrom_from_the_semiconductors": 28, "structure_from_the_learned_potential": {"lattice_angstrom": [[8.027, 0.0, 0.0], [-4.013, 6.951, 0.0], [0.64, 3.461, 40.306]], "species": ["In", "In", "In", "In", "In", "In", "Ge", "Ge", "Ge", "Ge", "Ge", "Ge", "Ge", "Ge", "Ge", "Ge", "Ge", "Ge", "Ge", "Ge", "Ge", "Ge", "Ge", "Ge", "Ge", "Ge", "Ge", "Ge", "Ge", "Ge", "Ge", "Ge", "Ge", "Ge", "Ge", "Ge", "Ge", "Ge", "Ge", "Ge", "Ge", "Ge", "Ge", "Ge", "Ge", "Ge", "Ge", "Ge", "Ge", "Ge", "Ge", "Ge", "Ge", "Ge", "Ge", "Ge", "Ge", "Ge", "Ge", "Ge", "Ge", "Ge", "Ge", "Ge", "Ge", "Ge", "Ge", "Ge", "Ge", "Ge", "In", "In", "In", "In", "In", "In", "Ni", "Ni", "Ni", "In", "In", "In", "Ni", "Ni", "Ni", "In", "In", "In", "In", "In", "In", "Ni", "Ni", "Ni", "In", "In", "In", "Ni", "Ni", "Ni"], "cartesian_positions_angstrom": [[0.015, 0.03, -15.894], [0.001, 4.661, -15.847], [4.012, 2.33, -15.506], [-2.52, 4.984, -14.374], [1.593, 6.602, -14.345], [0.936, 2.317, -14.349], [4.025, 2.316, -12.258], [0.088, 2.314, -11.874], [-2.05, 5.722, -11.895], [1.98, 5.862, -11.869], [6.007, 3.393, -11.114], [3.951, 0.058, -11.121], [0.01, 0.0, -11.029], [2.101, 3.499, -11.112], [6.033, 3.431, -8.632], [-0.04, 6.967, -8.636], [-4.007, 6.952, -8.578], [2.05, 3.505, -8.63], [0.006, 4.634, -7.812], [4.054, 4.629, -7.779], [6.0, 1.132, -7.781], [2.0, 1.192, -7.779], [2.007, 1.158, -5.325], [0.0, 4.634, -5.325], [6.02, 1.158, -5.325], [4.013, 4.634, -5.325], [4.013, 2.317, -4.506], [2.007, 5.793, -4.506], [0.0, 2.317, -4.506], [-2.007, 5.793, -4.506], [4.013, 2.317, -2.048], [2.007, 5.793, -2.048], [0.0, 2.317, -2.048], [-2.007, 5.793, -2.048], [-2.007, 3.476, -1.229], [-4.013, 6.951, -1.229], [2.007, 3.476, -1.229], [0.0, 6.951, -1.229], [6.02, 3.476, 1.229], [4.013, 6.951, 1.229], [2.007, 3.476, 1.229], [0.0, 6.951, 1.229], [0.0, 4.634, 2.048], [2.007, 1.158, 2.048], [4.013, 4.634, 2.048], [6.02, 1.158, 2.048], [0.0, 4.634, 4.506], [2.007, 1.158, 4.506], [4.013, 4.634, 4.506], [6.02, 1.158, 4.506], [2.007, 5.793, 5.325], [4.013, 2.317, 5.325], [-2.007, 5.793, 5.325], [0.0, 2.317, 5.325], [0.018, 2.346, 7.781], [-2.048, 5.8, 7.779], [4.019, 2.284, 7.779], [2.002, 5.794, 7.813], [2.046, 3.461, 8.634], [-2.014, 3.477, 8.576], [-0.013, 0.048, 8.634], [-0.043, 6.922, 8.63], [2.063, 3.418, 11.117], [-2.022, 3.478, 11.028], [0.014, 0.087, 11.117], [-0.096, 6.927, 11.112], [4.047, 4.703, 11.89], [5.93, 1.164, 11.872], [0.021, 4.56, 11.869], [1.997, 1.161, 12.264], [0.42, 3.794, 14.335], [4.493, 5.442, 14.372], [5.078, 1.174, 14.344], [1.99, 1.142, 15.5], [1.978, 5.773, 15.838], [-2.024, 3.464, 15.886], [4.583, 1.133, 16.81], [0.692, 3.39, 16.8], [4.683, 5.817, 16.872], [7.338, 1.143, 17.598], [3.325, 3.471, 17.599], [-0.689, 5.784, 17.609], [2.021, 5.798, 18.371], [1.988, 1.152, 18.148], [5.989, 3.504, 18.402], [4.686, 1.162, 19.362], [0.636, 3.483, 19.347], [4.649, 5.77, 19.459], [1.957, 5.783, 20.933], [1.995, 1.167, 20.838], [6.013, 3.455, 20.953], [4.637, 1.141, 21.926], [0.663, 3.436, 21.898], [4.668, 5.792, 22.152], [7.338, 1.158, 22.694], [3.322, 3.472, 22.691], [-0.69, 5.8, 22.7], [2.062, 5.815, 23.485], [1.976, 1.138, 23.422], [5.955, 3.562, 23.502]]}, "structure_relaxed_in_r2scan": {"lattice_angstrom": [[8.027, 0.0, 0.0], [-4.013, 6.951, 0.0], [0.628, 3.462, 40.247]], "species": ["In", "In", "In", "In", "In", "In", "Ge", "Ge", "Ge", "Ge", "Ge", "Ge", "Ge", "Ge", "Ge", "Ge", "Ge", "Ge", "Ge", "Ge", "Ge", "Ge", "Ge", "Ge", "Ge", "Ge", "Ge", "Ge", "Ge", "Ge", "Ge", "Ge", "Ge", "Ge", "Ge", "Ge", "Ge", "Ge", "Ge", "Ge", "Ge", "Ge", "Ge", "Ge", "Ge", "Ge", "Ge", "Ge", "Ge", "Ge", "Ge", "Ge", "Ge", "Ge", "Ge", "Ge", "Ge", "Ge", "Ge", "Ge", "Ge", "Ge", "Ge", "Ge", "Ge", "Ge", "Ge", "Ge", "Ge", "Ge", "In", "In", "In", "In", "In", "In", "Ni", "Ni", "Ni", "In", "In", "In", "Ni", "Ni", "Ni", "In", "In", "In", "In", "In", "In", "Ni", "Ni", "Ni", "In", "In", "In", "Ni", "Ni", "Ni"], "cartesian_positions_angstrom": [[0.012, 0.02, -15.872], [0.017, 4.65, -15.819], [4.022, 2.328, -15.441], [-2.474, 5.031, -14.338], [1.606, 6.591, -14.297], [0.922, 2.304, -14.307], [4.028, 2.282, -12.224], [0.089, 2.32, -11.836], [-2.041, 5.726, -11.849], [1.993, 5.852, -11.824], [6.002, 3.392, -11.12], [3.957, 0.035, -11.098], [0.016, 0.008, -11.022], [2.113, 3.486, -11.107], [6.031, 3.417, -8.635], [-0.04, 6.96, -8.62], [-4.0, 6.955, -8.574], [2.067, 3.5, -8.627], [0.007, 4.621, -7.827], [4.06, 4.634, -7.781], [6.003, 1.126, -7.782], [2.003, 1.19, -7.778], [2.007, 1.158, -5.325], [0.0, 4.634, -5.325], [6.02, 1.158, -5.325], [4.013, 4.634, -5.325], [4.013, 2.317, -4.506], [2.007, 5.793, -4.506], [0.0, 2.317, -4.506], [-2.007, 5.793, -4.506], [4.013, 2.317, -2.048], [2.007, 5.793, -2.048], [0.0, 2.317, -2.048], [-2.007, 5.793, -2.048], [-2.007, 3.476, -1.229], [-4.013, 6.951, -1.229], [2.007, 3.476, -1.229], [0.0, 6.951, -1.229], [6.02, 3.476, 1.229], [4.013, 6.951, 1.229], [2.007, 3.476, 1.229], [0.0, 6.951, 1.229], [0.0, 4.634, 2.048], [2.007, 1.158, 2.048], [4.013, 4.634, 2.048], [6.02, 1.158, 2.048], [0.0, 4.634, 4.506], [2.007, 1.158, 4.506], [4.013, 4.634, 4.506], [6.02, 1.158, 4.506], [2.007, 5.793, 5.325], [4.013, 2.317, 5.325], [-2.007, 5.793, 5.325], [0.0, 2.317, 5.325], [0.016, 2.349, 7.783], [-2.053, 5.792, 7.783], [4.016, 2.285, 7.779], [1.999, 5.806, 7.828], [2.046, 3.467, 8.621], [-2.021, 3.472, 8.58], [-0.012, 0.058, 8.638], [-0.06, 6.926, 8.631], [2.061, 3.441, 11.1], [-2.024, 3.467, 11.03], [0.016, 0.083, 11.124], [-0.106, 6.938, 11.113], [4.045, 4.7, 11.858], [5.928, 1.156, 11.847], [0.014, 4.572, 11.837], [1.992, 1.194, 12.224], [0.405, 3.821, 14.31], [4.458, 5.392, 14.354], [5.095, 1.183, 14.322], [1.994, 1.146, 15.461], [1.975, 5.783, 15.838], [-2.019, 3.467, 15.889], [4.545, 1.086, 16.789], [0.675, 3.332, 16.776], [4.664, 5.786, 16.859], [7.332, 1.139, 17.574], [3.325, 3.47, 17.57], [-0.689, 5.777, 17.588], [2.07, 5.844, 18.372], [1.993, 1.172, 18.102], [5.995, 3.579, 18.402], [4.688, 1.169, 19.342], [0.644, 3.491, 19.327], [4.647, 5.77, 19.46], [1.958, 5.773, 20.926], [1.998, 1.168, 20.808], [6.005, 3.449, 20.943], [4.58, 1.095, 21.895], [0.654, 3.36, 21.867], [4.656, 5.771, 22.168], [7.336, 1.165, 22.686], [3.322, 3.472, 22.697], [-0.686, 5.802, 22.695], [2.098, 5.857, 23.478], [1.984, 1.159, 23.406], [5.965, 3.616, 23.496]]}}], "notes_on_the_results": {"notes": ["at hole barriers under 0.02 eV the Fermi level is inside r²SCAN's own valence band, whose holes may hold the barrier up", "the search could add or remove atoms at the chemical potentials given, as if from a reservoir, and the interface energy includes what that gained; had the two crystals been their only source, with pure elements left over, the same cells would give 0.86 J/m², or less if those elements reacted in turn"]}, "run_times": ["structure search with the learned potential PET-MAD, 4 runs (100 to 192 atoms): 845 to 1,627 s each on 16 vCPUs (AMD EPYC).", "r²SCAN relaxation in our DFT code, 3 runs (176 to 192 atoms): 127 to 235 s each on 60 vCPUs (AMD EPYC, Intel Xeon).", "r²SCAN single point in our DFT code (176 atoms): 900 s on 60 vCPUs (AMD EPYC).", "r²SCAN single point in our DFT code, 2 runs (188 to 192 atoms): 313 to 316 s each on 60 vCPUs (AMD EPYC, Intel Xeon).", "r²SCAN relaxation in our DFT code (100 atoms): 119 s on 16 vCPUs (AMD EPYC).", "r²SCAN single point in our DFT code (100 atoms): 149 s on 16 vCPUs (AMD EPYC)."]}